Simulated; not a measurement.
{"formula": "SrNi2Cu", "space_group": "R-3m", "property": "plasma frequency and Fermi velocity", "method": {"name": "r²SCAN", "program": "The DFT code and BoltzTraP2 26.3.1", "known_error": "In our tests on 28 metals, its plasma frequencies missed the measured ones by 13% in the median and were mostly too high, most of all in the magnets Fe and FeSn, at 1.7 and 2.6 times the measured."}, "notes": ["BoltzTraP2 interpolated the bands from 299 irreducible k-points. The sums over the Fermi surface are at 300 K, without spin–orbit coupling. The plasma frequency is Drude's, unscreened. All electrons are taken to have one mean free path λ, which isn't calculated. Correlations that make electrons heavier are left out.", "These are the figures of the magnetic order that is given, and can change much with that order."], "caution": "The crystal's structure or ground state is in some doubt; see the notes after the results.", "structure": {"cell": {"a": 4.101, "c": 15.304}, "sites": [["Sr", "3a", 0, 0, 0], ["Ni", "6c", 0, 0, 0.1823], ["Cu", "3b", 0, 0, 0.5]], "relaxed_in": "r²SCAN", "starting_structure": "a calculated one from the Alexandria database"}, "values": {"plasma_frequency_eV": 4.63, "rms_fermi_velocity_1e5_m_per_s": 4.54, "resistivity_times_mean_free_path_1e-16_ohm_m2": 12.0, "lowest_plasma_frequency_eV": 2.73, "highest_plasma_frequency_eV": 5.32, "resistivity_times_mean_free_path_along_best_axis_1e-16_ohm_m2": 9.06, "resistivity_times_mean_free_path_along_worst_axis_1e-16_ohm_m2": 33.5, "spin_polarisation_of_current_percent": 30}, "ground_state": {"method": "r²SCAN", "program": "dft", "energy_above_hull_meV_per_atom": 25, "magnetic_order": "ferromagnetic", "kind_of_order_is_decided_in_this_method": false}, "notes_on_the_results": {"notes": ["The plasma frequency is 5.32 eV in the ab plane and 2.73 along c, with a root mean square of 4.63.", "The resistivity times λ is 9.06 × 10⁻¹⁶ Ω m² in the ab plane and 33.5 along c, with a harmonic mean of 12.0.", "The mean plasma frequency is 3.73 eV for the majority spin and 2.73 eV for the minority spin, which add in squares. In these sums the two spins have 0.22 and 0.52 states per eV and atom, with root-mean-square velocities of 6.72 and 3.20 × 10⁵ m/s. With one relaxation time, the current's spin polarisation is 30%, in favour of the majority spin.", "The remaining notes are on the crystal's structure and ground state.", "Another structure of this formula, one from Alexandria in space group R3m, lies 10 meV per atom below the crystal.", "The magnetic order is undecided, since the lowest states are too close to rank with confidence. DFT often gives a metal weak moments that the real one lacks, so this one's may not be real."]}, "run_times": {"this_property": ["r²SCAN single point with band energies, 3 runs (4 atoms, 4,000 k-points, spin-polarised): from 28 s (bands at 299 k-points) to 43 s (bands at 320 k-points) on 16 vCPUs (Intel Xeon), summing to 1.8 min.", "BoltzTraP2, band interpolation and Boltzmann transport, 2 runs (4 atoms, 7 bands): 11 s (299 irreducible k-points) and 13 s (133 irreducible k-points) on 4 vCPUs (AMD EPYC).", "Together these used 30 vCPU-minutes."]}}